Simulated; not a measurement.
{"formula": "Sc4Pt2CuZn", "space_group": "R-3m", "property": "optical response and colour of a metal", "method": {"name": "r²SCAN", "program": "dft", "known_error": "In our tests on 21 metals, its reflectance near 633 nm missed the measured one by 4 percentage points in the median, but by 19 to 28 in copper, TiN and AuAl₂, and in an earlier test by 38 in VN."}, "notes": ["The spectrum is that of independent particles, without local fields or spin–orbit coupling. The free electrons' damping isn't calculated, but taken as 0.1 eV. The transitions between bands are smeared by 0.1 eV, and their lifetimes, which would smooth peaks and dips, are left out.", "A reflectance is a flat surface's at normal incidence, and the colour is that of its mirror reflection in daylight. They and ε are means over polarisations. The film is free-standing and has that mean ε, and the sunlight is AM1.5G. The sphere is far smaller than the wavelength, and a value for a range is a mean over photon energy. The dip is the lowest clear local minimum from 390 to 750 nm, and its place is only rough.", "The lowest plasmon is taken as the first energy at which ε₁ rises through zero with an ε₂ under 2, or under 5 if that zero is sharp. The strongest peak of energy loss can lie far higher. Over 8 eV ε₁ often grazes zero, so the plasmon can be many eV wide, and another zero could have counted. Its energy hasn't been tested against measurement."], "structure": {"cell": {"a": 4.637, "c": 22.708}, "sites": [["Sc", "6c", 0, 0, 0.123], ["Sc", "6c", 0, 0, 0.3731], ["Pt", "6c", 0, 0, 0.2485], ["Cu", "3a", 0, 0, 0], ["Zn", "3b", 0, 0, 0.5]], "relaxed_in": "r²SCAN", "starting_structure": "a calculated one from the Alexandria database"}, "values": {"unscreened_plasma_energy_of_free_electrons_eV": 4.65, "polarisation_of_plasmon_and_onset": "none, as they are those of the mean ε", "lowest_plasmon_eV": 13.14, "interband_onset_eV": null, "reflectance_percent": {"450 nm": 25, "550 nm": 30, "633 nm": 49, "650 nm": 53}, "permittivity_at_633_nm": {"ε1": -3.2, "ε2": 5.8}, "dip_in_reflectance": {"wavelength_nm": 460, "reflectance_percent": 25}, "interband_ε2": {"0.5 eV": 69, "0.75 eV": 55, "1 eV": 23, "1.25 eV": 12, "1.5 eV": 7.6, "2 eV": 5.4, "3 eV": 6.0, "5 eV": 12}, "plasmonic_quality_−ε1/ε2_at_633_nm": 0.56, "colour_CIELAB": {"L*": 65, "a*": 13, "b*": 12, "C*": 18}, "sunlight_absorbed_by_an_opaque_piece_percent": 41, "daylight_through_a_10_nm_film_percent": 58, "width_of_hyperbolic_range_eV": 0.0, "absorption_of_a_small_sphere_in_water_um2_per_um3": {"400 to 700 nm": 26, "700 to 1350 nm": 7.6}, "mean_interband_ε2_from_800_to_2500_nm": 31}, "ground_state": {"method": "r²SCAN", "program": "dft", "energy_above_hull_meV_per_atom": 2, "magnetic_order": "none"}, "notes_on_the_results": {"notes": ["The free electrons' plasma energy is 4.65 eV (4.7 across c and 4.6 along c). The mean ε₁ first rises through zero at 2.23 eV, but with an ε₂ of 5.2 that is too damped to count as a plasmon. The lowest zero that is sharp, or has little loss, is the plasmon at 13.14 eV.", "Up to 8 eV, the mean ε₂ of the transitions between bands has a local peak of 13 at 4.6 eV. It is already over 1 at 0.3 eV, the lowest energy that is looked at, so no onset is given. A clear window, in which it stays under 1 just above the plasmon, is looked for only where the plasmon lies under 5 eV.", "Between 0.5 and 5 eV, a small sphere of it in water absorbs with its most prominent peak at 2.03 eV, where its cross-section for each volume is 37 μm² per μm³ and ε is −2.4 + 5.6i for the polarisation that absorbs most. The sphere's plasmon needs ε₁ near −3.5 and a small ε₂.", "From 5.16 eV to 5.33 eV, ε₁ is negative for one polarisation and positive for another, and that is the widest of several such stretches. But to count as hyperbolic it has to be larger in size than ε₂ in both, and no such range is 0.05 eV wide. Within that stretch it comes nearest at 5.24 eV, where ε is 0.24 + 11i across c and −0.28 + 11i along c."]}, "run_times": {"this_property": ["r²SCAN single point with independent-particle optics (8 atoms, 500 k-points, 128 bands, k·p interpolation between the k-points): 86 s on 4 vCPUs (AMD EPYC)."]}}